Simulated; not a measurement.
{"material": "amorphous SiO₂/largely crystalline HfO₂ with an oxide layer of 75% Al and 25% P", "family": "dipole layers between amorphous silica and largely crystalline hafnia", "design": {"dopant": "Al", "codopant": "P", "share": 25}, "added_cations_1e14_per_cm2": {"Al": 5.44, "P": 1.81}, "method": "Learned potentials made this structure. NEP89 quenched the two films, and PET-MAD relaxed them, and then, with every mass set to 25 u, melted the middle of the stack at 5000 K, held it at 3200 K for 4.5 ps, cooled it to 1400 K in 9 ps and then to 100 K, and relaxed it. r²SCAN at 500 eV (PAW, Γ point, dipole correction) then relaxed it for up to 12 steps, towards 0.12 eV/Å. Atoms tagged 0 stayed where the potentials put them, and those tagged 2 moved as one body. The undoped stacks' and crystalline oxides' values were calculated beforehand in the DFT code, with the same PAW files. A threshold shift is the vacuum step of a blank, which is the same stack with a layer of HfO₂, less this stack's. In trials with P alone, no chain of bonds joined the silica to the hafnia in 3 of 16 cells. The shift of such a cell is that of two separate faces with the oxide between them, and not of a bonded gate stack.", "check_against_measurements": "This method missed its check: for six elements, differences between mean shifts were 0.32 V off, where 0.25 was allowed and predicting no change gives 0.44. That supports a large change's direction, and not its size. The other quantities are unchecked. Measured with Al alone, in other stacks: +40 mV for each 10¹⁴/cm² (Suarez-Segovia et al., IEEE Electron Device Letters), and +0.12 V for 0.56 nm of its oxide (Zheng et al., IEEE Transactions on Electron Devices, 2022). No measured shift was compared for P.", "limits": "There is no silicon channel, gate metal or fixed charge, and the layer was put at the interface by hand. The potentials have no explicit long-range electrostatics. PET-MAD's energies favour large dipoles more than r²SCAN's do, so it probably exaggerates differences between layers. The slab's free faces can set its gap. The melt's height is fixed by an assumed volume for each oxide, which the added thickness mostly repeats.", "note": "This is one small glass. Its step scatters from glass to glass by 0.6 to 1.2 V, depending on the layer, so only the mean of many is a prediction. A state's shares are as the DFT code divides it among the atoms, and another division would give other shares.", "zero_of_the_shifts": "The blank only adds HfO₂ to HfO₂, which should shift nothing, yet its vacuum step lies 0.26 ± 0.05 V from that of the stack with no layer, for an unknown cause. So the zero of these shifts is unsure by about that much, and those from the blank were mostly more negative than the measured ones.", "threshold_shift_of_all_cells_V": {"mean": 0.041, "standard_error": 0.094, "cells": 127, "mean_from_the_stack_with_no_layer": 0.302}, "r2SCAN": {"vacuum_step_hafnia_less_silica_eV": -1.217, "slab_gap_eV": 4.36, "highest_filled_state_shares": {"O": 0.96, "Si": 0.0, "Hf": 0.01, "Al": 0.0, "P": 0.03}, "lowest_empty_state_shares": {"O": 0.4, "Si": 0.0, "Hf": 0.59, "Al": 0.0, "P": 0.0}, "threshold_shift_V": -0.012, "largest_force_left_eV_per_angstrom": 0.082, "dopants": {"Al": {"effective_coordination_number": 4.03, "oxygen_bond_angstrom": 1.78, "share_of_its_oxygens_on_Si": 0.29, "share_of_its_oxygens_on_Hf": 0.81}, "P": {"effective_coordination_number": 3.86, "oxygen_bond_angstrom": 1.546, "share_of_its_oxygens_on_Si": 0.0, "share_of_its_oxygens_on_Hf": 0.88}}, "Si_O_Si_bridges": 42, "oxygens_on_one_Si": 12, "O_O_bonds": 0}, "structure_from_the_learned_potentials": {"cell_angstrom": [10.5, 10.5, 29.0], "elements": "O Si O O Si Si O O O O O Si O Si O Si O O Si O O O O Si Si O Si O Si O Si O O O Si Si O O Si O O O Si O Si O Si Si Si O O O Si Si O O O Si O O O O O O O Si O O O O O O O O O Hf Hf O O O O O O O O Hf O O O O O O O Hf O O O O O O Hf Hf O O O O Hf O Hf Hf O O O Hf Hf O O O O Hf O O O Hf O Hf O O O Hf Hf Hf O Hf O Hf O Hf Hf Hf Hf O O Hf O Al O O O Al Al O O O O O Al Al O O P O P O O Al", "tags": "1000001100100110001011011011110010101011100100010011000011100010000010102122111222221221122212122111122111111221111212211121222222222211112211111111111111111111111111", "positions_angstrom": [[8.412, 9.484, 9.617], [5.124, 1.172, 6.217], [5.323, 3.706, 8.555], [8.865, 1.651, 5.92], [7.66, 2.62, 6.439], [10.136, 1.412, 6.89], [7.551, 1.547, 12.604], [2.865, 2.46, 11.815], [8.237, 4.099, 6.186], [4.528, 6.225, 8.561], [0.373, 8.368, 12.176], [8.641, 9.618, 8.047], [7.549, 8.554, 5.195], [3.47, 0.932, 11.835], [2.428, 10.378, 12.465], [0.167, 6.698, 8.581], [8.772, 8.165, 7.345], [3.753, 8.69, 9.022], [2.84, 9.981, 9.393], [9.89, 0.076, 7.768], [9.256, 2.163, 10.276], [4.922, 1.052, 12.558], [0.75, 8.021, 7.785], [9.798, 7.296, 11.596], [1.994, 8.6, 15.06], [2.434, 0.303, 8.081], [7.335, 8.739, 10.583], [8.248, 7.837, 11.56], [2.225, 3.246, 10.571], [3.227, 4.29, 9.903], [5.025, 7.752, 8.605], [9.002, 6.321, 5.376], [6.193, 1.816, 10.302], [10.246, 2.674, 7.918], [1.001, 9.821, 11.795], [6.013, 2.256, 8.752], [10.36, 0.41, 12.036], [3.163, 4.462, 7.157], [0.033, 2.667, 9.518], [0.662, 3.914, 10.735], [6.582, 9.9, 11.411], [3.552, 1.296, 5.836], [1.809, 5.321, 6.855], [3.768, 0.45, 10.316], [9.44, 5.14, 6.405], [1.423, 5.681, 8.408], [2.34, 0.419, 6.471], [0.218, 3.398, 16.49], [8.935, 7.883, 5.736], [7.305, 10.165, 7.322], [1.496, 9.626, 10.228], [9.418, 3.698, 15.623], [4.047, 4.688, 8.549], [1.264, 8.144, 6.236], [5.156, 1.198, 7.855], [0.493, 4.634, 6.135], [6.229, 7.925, 9.706], [6.308, 0.965, 11.696], [1.568, 2.121, 9.584], [9.471, 5.82, 7.882], [0.996, 1.225, 6.065], [10.416, 8.448, 5.332], [9.82, 5.926, 12.398], [2.024, 6.709, 5.989], [6.22, 2.295, 5.727], [6.49, 9.203, 6.274], [7.465, 2.416, 8.043], [5.609, 8.139, 7.129], [10.25, 7.038, 10.055], [2.268, 9.375, 5.948], [9.558, 3.08, 12.959], [5.518, 10.246, 5.539], [4.384, 5.058, 23.755], [10.488, 3.507, 18.139], [6.868, 10.306, 21.987], [8.343, 3.307, 23.374], [9.434, 6.875, 19.682], [5.554, 8.584, 20.257], [0.246, 6.749, 18.23], [1.618, 3.304, 21.988], [4.386, 8.556, 23.752], [6.865, 3.308, 21.992], [9.59, 3.315, 21.787], [4.386, 1.557, 23.752], [3.06, 8.531, 19.922], [5.753, 5.058, 22.282], [4.343, 10.309, 21.795], [3.495, 9.17, 15.21], [3.012, 1.477, 19.983], [1.618, 6.804, 21.991], [1.944, 1.552, 23.802], [9.638, 1.559, 23.74], [8.51, 2.084, 19.586], [0.505, 5.054, 22.274], [0.382, 1.409, 20.102], [7.198, 8.558, 23.803], [1.943, 5.051, 23.804], [2.786, 10.278, 18.08], [1.242, 8.724, 16.525], [5.379, 9.543, 18.054], [0.061, 10.408, 15.965], [0.508, 8.553, 22.271], [4.34, 6.809, 21.796], [2.779, 6.771, 18.112], [8.205, 8.446, 19.235], [6.695, 2.508, 15.854], [2.634, 5.258, 14.672], [0.818, 1.847, 16.369], [4.629, 10.246, 16.368], [0.508, 1.553, 22.271], [7.199, 1.556, 23.802], [4.522, 5.925, 13.952], [8.226, 5.075, 19.245], [9.178, 0.293, 19.54], [4.205, 3.22, 19.717], [1.944, 8.555, 23.802], [7.83, 0.283, 17.734], [6.867, 6.806, 21.992], [1.621, 10.304, 21.986], [1.584, 5.085, 18.523], [8.735, 0.982, 15.4], [5.521, 5.002, 20.221], [9.636, 5.059, 23.748], [1.635, 1.491, 18.529], [9.638, 8.555, 23.743], [8.344, 6.805, 23.375], [4.338, 3.312, 21.797], [9.591, 6.808, 21.786], [7.196, 5.056, 23.805], [3.089, 3.303, 23.381], [8.344, 10.305, 23.372], [5.755, 1.556, 22.28], [9.594, 10.307, 21.786], [3.09, 10.303, 23.378], [0.254, 8.487, 20.12], [7.956, 2.934, 14.493], [5.453, 1.52, 20.113], [4.151, 6.774, 19.71], [3.09, 6.803, 23.381], [5.756, 8.557, 22.28], [4.239, 10.328, 19.719], [3.016, 5.08, 19.974], [1.632, 4.478, 13.278], [1.56, 8.464, 18.531], [1.411, 4.548, 16.286], [6.512, 5.098, 18.733], [6.52, 10.17, 15.618], [6.273, 5.714, 15.903], [5.899, 6.762, 18.461], [6.518, 8.385, 18.802], [0.096, 4.409, 12.467], [4.422, 4.072, 15.37], [2.627, 3.28, 18.315], [4.201, 1.575, 16.68], [1.979, 7.082, 14.575], [6.545, 4.305, 13.842], [9.37, 3.634, 19.74], [9.23, 1.678, 11.943], [5.48, 3.776, 18.098], [0.995, 9.709, 14.388], [5.562, 5.106, 14.75], [0.118, 10.414, 18.089], [7.889, 10.425, 16.252], [8.866, 9.235, 16.09], [0.172, 4.992, 20.138], [5.207, 2.974, 16.554]]}, "structure_after_r2SCAN": {"cell_angstrom": [10.5, 10.5, 29.0], "elements": "O Si O O Si Si O O O O O Si O Si O Si O O Si O O O O Si Si O Si O Si O Si O O O Si Si O O Si O O O Si O Si O Si Si Si O O O Si Si O O O Si O O O O O O O Si O O O O O O O O O Hf Hf O O O O O O O O Hf O O O O O O O Hf O O O O O O Hf Hf O O O O Hf O Hf Hf O O O Hf Hf O O O O Hf O O O Hf O Hf O O O Hf Hf Hf O Hf O Hf O Hf Hf Hf Hf O O Hf O Al O O O Al Al O O O O O Al Al O O P O P O O Al", "tags": "1000001100100110001011011011110010101011100100010011000011100010000010102122111222221221122212122111122111111221111212211121222222222211112211111111111111111111111111", "positions_angstrom": [[8.408, 9.483, 9.617], [5.124, 1.172, 6.217], [5.323, 3.706, 8.555], [8.865, 1.651, 5.92], [7.66, 2.62, 6.439], [10.136, 1.412, 6.89], [7.502, 1.546, 12.596], [2.846, 2.465, 11.809], [8.237, 4.099, 6.186], [4.528, 6.225, 8.561], [0.334, 8.394, 12.167], [8.641, 9.618, 8.047], [7.549, 8.554, 5.195], [3.432, 0.934, 11.84], [2.378, 10.396, 12.481], [0.167, 6.698, 8.581], [8.772, 8.165, 7.345], [3.753, 8.69, 9.022], [2.83, 9.974, 9.392], [9.89, 0.076, 7.768], [9.233, 2.167, 10.265], [4.89, 1.042, 12.551], [0.75, 8.021, 7.785], [9.778, 7.305, 11.588], [1.845, 8.544, 15.074], [2.434, 0.303, 8.081], [7.324, 8.737, 10.575], [8.224, 7.825, 11.551], [2.207, 3.251, 10.566], [3.218, 4.287, 9.898], [5.025, 7.752, 8.605], [9.002, 6.321, 5.376], [6.175, 1.808, 10.298], [10.246, 2.674, 7.918], [0.966, 9.843, 11.782], [6.013, 2.256, 8.752], [10.333, 0.443, 12.007], [3.163, 4.462, 7.157], [0.021, 2.661, 9.52], [0.639, 3.913, 10.725], [6.564, 9.894, 11.401], [3.552, 1.296, 5.836], [1.809, 5.321, 6.855], [3.742, 0.445, 10.328], [9.44, 5.14, 6.405], [1.423, 5.681, 8.408], [2.34, 0.419, 6.471], [0.059, 3.352, 16.49], [8.935, 7.883, 5.736], [7.305, 10.165, 7.322], [1.486, 9.626, 10.228], [9.28, 3.659, 15.598], [4.047, 4.688, 8.549], [1.264, 8.144, 6.236], [5.156, 1.198, 7.855], [0.493, 4.634, 6.135], [6.227, 7.921, 9.698], [6.27, 0.951, 11.686], [1.56, 2.121, 9.579], [9.471, 5.82, 7.882], [0.996, 1.225, 6.065], [10.416, 8.448, 5.332], [9.824, 5.941, 12.394], [2.024, 6.709, 5.989], [6.22, 2.295, 5.727], [6.49, 9.203, 6.274], [7.465, 2.416, 8.043], [5.609, 8.139, 7.129], [10.237, 7.044, 10.049], [2.268, 9.375, 5.948], [9.481, 3.102, 12.942], [5.518, 10.246, 5.539], [4.173, 5.003, 23.763], [10.293, 3.469, 18.131], [6.657, 10.252, 21.996], [8.132, 3.252, 23.382], [9.24, 6.827, 19.69], [5.357, 8.514, 20.261], [0.062, 6.699, 18.248], [1.407, 3.249, 21.997], [4.175, 8.501, 23.76], [6.654, 3.253, 22.0], [9.38, 3.261, 21.795], [4.175, 1.502, 23.76], [2.859, 8.49, 19.923], [5.542, 5.003, 22.29], [4.132, 10.254, 21.803], [3.346, 9.105, 15.243], [2.83, 1.406, 19.98], [1.407, 6.749, 21.999], [1.733, 1.497, 23.81], [9.427, 1.504, 23.749], [8.334, 2.021, 19.606], [0.294, 5.0, 22.282], [0.208, 1.34, 20.094], [6.987, 8.503, 23.811], [1.732, 4.997, 23.812], [2.659, 10.225, 18.043], [1.068, 8.648, 16.523], [5.252, 9.524, 18.079], [-0.107, 10.347, 15.966], [0.297, 8.498, 22.28], [4.129, 6.754, 21.804], [2.595, 6.715, 18.12], [8.01, 8.394, 19.239], [6.58, 2.509, 15.848], [2.513, 5.211, 14.697], [0.639, 1.795, 16.375], [4.439, 10.206, 16.415], [0.297, 1.498, 22.279], [6.988, 1.501, 23.81], [4.379, 5.884, 13.942], [8.03, 5.019, 19.26], [9.018, 0.239, 19.53], [4.02, 3.16, 19.72], [1.733, 8.5, 23.81], [7.744, 0.261, 17.692], [6.656, 6.752, 22.0], [1.41, 10.25, 21.994], [1.395, 5.031, 18.54], [8.574, 0.937, 15.338], [5.324, 4.949, 20.227], [9.426, 5.004, 23.756], [1.474, 1.423, 18.53], [9.427, 8.501, 23.751], [8.133, 6.75, 23.384], [4.127, 3.258, 21.805], [9.38, 6.753, 21.795], [6.985, 5.002, 23.813], [2.878, 3.248, 23.389], [8.134, 10.251, 23.38], [5.544, 1.502, 22.288], [9.383, 10.253, 21.795], [2.88, 10.248, 23.386], [0.048, 8.437, 20.126], [7.823, 2.902, 14.465], [5.267, 1.464, 20.122], [3.952, 6.721, 19.716], [2.879, 6.748, 23.389], [5.545, 8.503, 22.288], [4.065, 10.271, 19.728], [2.817, 5.026, 19.986], [1.576, 4.405, 13.284], [1.368, 8.409, 18.537], [1.262, 4.493, 16.301], [6.32, 5.045, 18.749], [6.337, 10.166, 15.637], [6.135, 5.707, 15.88], [5.706, 6.702, 18.469], [6.328, 8.315, 18.811], [0.047, 4.404, 12.461], [4.295, 4.043, 15.381], [2.438, 3.22, 18.335], [4.067, 1.55, 16.674], [1.827, 7.026, 14.586], [6.406, 4.278, 13.827], [9.171, 3.581, 19.739], [9.183, 1.698, 11.935], [5.311, 3.716, 18.109], [0.873, 9.682, 14.405], [5.428, 5.08, 14.739], [-0.013, 10.327, 18.089], [7.731, 10.396, 16.211], [8.687, 9.19, 16.029], [-0.03, 4.932, 20.143], [5.083, 2.936, 16.548]]}, "run_times": ["melt and quench of 2 cells with the learned potential PET-MAD, 64 runs (166 atoms): 2,057 to 5,194 s each on 4 vCPUs (AMD EPYC, Intel Xeon).", "r²SCAN relaxation, 127 runs (166 atoms): 99 to 726 s each on 16 vCPUs (AMD EPYC, Intel Xeon).", "HSE06 single point, 4 runs (166 atoms): 439 to 823 s each on 16 vCPUs (AMD EPYC, Intel Xeon)."]}